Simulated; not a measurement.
{"formula": "RbSr2RuO5", "space_group": "Immm", "property": "band gap", "method": {"name": "HSE06, without phonons or spin–orbit coupling", "program": "dft", "known_error": "In our one test on a magnet of a 4d or 5d metal HSE06's gap was about 2 eV wider than the measured one, and in 44 magnetic insulators of 3d metals it missed by 0.7 eV on average."}, "notes": ["Whether the gap is direct is judged in the zone of the magnetic cell, which is twice as large as the crystal's primitive cell and folds its bands.", "Excitations within a partly filled d shell can absorb light far below this gap.", "The remaining notes are on the crystal's structure and ground state.", "r²SCAN can choose the wrong magnetic order, or give one to a crystal that really has none."], "caution": "The crystal's structure or ground state is in some doubt; see the notes after the results.", "structure": {"cell": {"a": 3.913, "b": 6.23, "c": 11.347}, "sites": [["Rb", "2a", 0, 0, 0], ["Sr", "4j", 0.5, 0, 0.2789], ["Ru", "2c", 0.5, 0.5, 0], ["O", "2d", 0.5, 0, 0.5], ["O", "8l", 0, 0.2135, 0.3714]], "relaxed_in": "r²SCAN", "starting_structure": "a calculated one from the Alexandria database"}, "values": {"band_gap_eV": 2.7, "gap_type": "indirect", "least_direct_gap_eV": 2.83}, "ground_state": {"method": "r²SCAN", "program": "dft", "energy_above_hull_meV_per_atom": 0, "band_gap_eV": 1.44, "magnetic_order": "antiferromagnetic"}, "notes_on_the_results": {"notes": ["The remaining notes are on the crystal's structure and ground state.", "The ground state leaves out spin–orbit coupling, which is strong on Ru, and can change or remove the moments, and with them the order and any gap."]}, "run_times": {"this_property": ["HSE06 single point with band energies (18 atoms, 3×3×3 k-mesh, bands at 7 k-points, spin-polarised): 34 s on 16 vCPUs (Intel Xeon)."]}}